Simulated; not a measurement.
{"material": "amorphous Al₀.₇Y₀.₃O₀.₉₁N₀.₃₉ on 4H-SiC", "family": "amorphous insulators on GaN and silicon carbide", "design": {"channel": "4H-SiC", "host": "Al", "guest": "Y", "share": 0.3, "nitrogen": 0.3}, "what": "one cell of amorphous Al₀.₇Y₀.₃O₀.₉₁N₀.₃₉", "formula": "Al37Y16N21O48", "method": "Quenched from the melt with the learned potential PET-MAD, which also gave the vibrations, and relaxed with its cell in r²SCAN (our DFT code). The gap with vibrations is from one snapshot, so its difference from the gap at rest is noisy. A gap is at Γ. It passes over one filled level for every 20 anions, and up to as many empty ones that are spread over fewer than ten atoms. The optical permittivity is from r²SCAN in VASP.", "check_against_measurements": {"summary": "Barriers for holes were compared with 18 photoemission values from three groups, mostly of simple oxides on GaN. A change of insulator within one group's values was 0.63 eV off, against 1.03 eV for predicting no change, but among the metal oxides alone it was hardly better than predicting no change. Barriers for electrons failed the same check (1.6 eV off, no better than no change), and oxynitrides, the interface's own dipole and the other properties are unchecked.", "properties": {"barrier for holes": {"bar": "missed, with an error in a change of 0.63 eV, where 0.5 was allowed and predicting no change gives 1.03", "least_change_taken_as_resolved": "0.65 eV"}}, "failed": {"barrier for electrons": "an error in a change of 1.63 eV, against a bar of 0.50 and 1.60 for predicting no change"}}, "known_limit": "Against 12 measured cases on GaN and SiC, ten of this method's conduction edges were within about 0.8 eV, as often high as low. MgO's was about 3 eV too low, and that of an oxide of Al and Ti 1.5 eV too high. So a change in the barrier for electrons between insulators was no better than predicting none.", "caveats": ["By our own rule, a cell is partly crystallised if its cations' strongest Bragg peak is over half a perfect crystal's. Glassy ones have 0.15 to 0.4 of it, and some lie between.", "The hybrid's gaps of these glasses can miss those of real films by about 2 eV either way. Silica's is 9.9 eV against a measured 8.9 (Afanas'ev and Stesmans, 2000), and MgO's barriers on GaN are 2.3 eV for holes and 0.1 for electrons, against a measured 1.2 and 2.8 (Supardan and colleagues, 2019)."], "quench_ps": 13.8, "partly_crystallised": false, "gap_ev": {"r2scan": 3.101, "hse06": 3.916, "dielectric_dependent_pbe0": 4.835, "dielectric_dependent_pbe0_with_vibrations": 4.84}, "cations": {"Al": {"anions_around": 4.162, "median_bond_angstrom": 1.817}, "Y": {"anions_around": 6.25, "median_bond_angstrom": 2.345}}, "largest_force_left_ev_angstrom": 0.05, "structure_from_learned_potential": {"lattice_angstrom": [[11.667, 0.0, 0.0], [0.0, 11.667, 0.0], [0.0, 0.0, 11.667]], "sites_fractional": [["O", 0.0864, 0.9859, 0.3644], ["O", 0.3421, 0.596, 0.5654], ["O", 0.2282, 0.0722, 0.8764], ["O", 0.6586, 0.3654, 0.0797], ["Al", 0.5908, 0.3875, 0.8285], ["O", 0.6361, 0.8586, 0.9324], ["Al", 0.2575, 0.4731, 0.244], ["O", 0.6074, 0.2468, 0.8921], ["Al", 0.1834, 0.5017, 0.0326], ["N", 0.5306, 0.7447, 0.2461], ["O", 0.7197, 0.4647, 0.8338], ["O", 0.7329, 0.5545, 0.2386], ["Al", 0.0382, 0.9415, 0.5103], ["N", 0.7932, 0.6982, 0.8086], ["Al", 0.7352, 0.8358, 0.043], ["O", 0.0194, 0.6662, 0.8701], ["Al", 0.6427, 0.1761, 0.7287], ["Al", 0.1687, 0.6845, 0.8936], ["Al", 0.4992, 0.9635, 0.673], ["Al", 0.6335, 0.8736, 0.2567], ["Y", 0.8581, 0.2093, 0.5791], ["Y", 0.0977, 0.317, 0.4139], ["Al", 0.9278, 0.2498, 0.8276], ["Al", 0.7147, 0.2443, 0.9982], ["O", 0.0995, 0.9589, 0.0739], ["Al", 0.4223, 0.6549, 0.18], ["Y", 0.1852, 0.0631, 0.204], ["O", 0.6886, 0.1143, 0.584], ["Al", 0.1532, 0.6602, 0.2048], ["O", 0.2329, 0.8274, 0.9005], ["O", 0.0643, 0.1927, 0.267], ["Al", 0.7949, 0.3107, 0.3373], ["O", 0.4022, 0.6804, 0.0367], ["N", 0.1965, 0.2105, 0.0821], ["Y", 0.0156, 0.3023, 0.1086], ["O", 0.9368, 0.3998, 0.7997], ["Al", 0.7047, 0.8284, 0.7939], ["Al", 0.2333, 0.8644, 0.7202], ["N", 0.3617, 0.0957, 0.2948], ["N", 0.2211, 0.2003, 0.4933], ["O", 0.2844, 0.3359, 0.2988], ["O", 0.7959, 0.183, 0.7798], ["Al", 0.6019, 0.6028, 0.2812], ["Al", 0.7403, 0.5779, 0.7288], ["N", 0.951, 0.8117, 0.5314], ["O", 0.0068, 0.2043, 0.7009], ["O", 0.861, 0.3775, 0.2131], ["N", 0.7633, 0.8218, 0.1908], ["O", 0.9145, 0.2363, 0.399], ["O", 0.4922, 0.448, 0.9341], ["N", 0.1421, 0.4734, 0.6817], ["Al", 0.5066, 0.3947, 0.085], ["Y", 0.5726, 0.0991, 0.4108], ["O", 0.5822, 0.3186, 0.6925], ["O", 0.7645, 0.1133, 0.0482], ["O", 0.4493, 0.0335, 0.5458], ["N", 0.8566, 0.5511, 0.0298], ["Y", 0.3004, 0.9774, 0.4631], ["N", 0.8812, 0.8392, 0.9894], ["Y", 0.1781, 0.1466, 0.6722], ["Al", 0.7619, 0.4612, 0.1253], ["Al", 0.5237, 0.7709, 0.4039], ["Y", 0.4369, 0.8393, 0.9237], ["N", 0.2581, 0.5481, 0.8918], ["Y", 0.568, 0.4233, 0.5258], ["Y", 0.9242, 0.5831, 0.2276], ["Al", 0.8552, 0.484, 0.5023], ["O", 0.1726, 0.7221, 0.7182], ["O", 0.3784, 0.794, 0.4509], ["N", 0.0367, 0.732, 0.2744], ["O", 0.8756, 0.0405, 0.2477], ["N", 0.5966, 0.0209, 0.2143], ["N", 0.1064, 0.4854, 0.1974], ["O", 0.4795, 0.2743, 0.4398], ["Y", 0.9641, 0.7857, 0.7274], ["O", 0.9668, 0.3832, 0.5449], ["Al", 0.9921, 0.4571, 0.6741], ["Al", 0.0129, 0.7065, 0.4331], ["Al", 0.4654, 0.087, 0.1629], ["Al", 0.1507, 0.9505, 0.933], ["O", 0.2486, 0.2789, 0.8212], ["N", 0.3858, 0.8747, 0.7335], ["O", 0.507, 0.5177, 0.1873], ["Al", 0.7374, 0.0868, 0.1966], ["Al", 0.3138, 0.2832, 0.1449], ["N", 0.741, 0.3897, 0.4615], ["Al", 0.1937, 0.4242, 0.8201], ["O", 0.4177, 0.011, 0.0334], ["O", 0.3143, 0.437, 0.1039], ["Al", 0.1653, 0.2045, 0.9315], ["O", 0.7067, 0.1997, 0.2952], ["O", 0.1559, 0.6564, 0.0547], ["O", 0.8492, 0.3129, 0.9719], ["Al", 0.8859, 0.6862, 0.9406], ["Y", 0.9471, 0.8775, 0.1777], ["O", 0.866, 0.5477, 0.6418], ["Al", 0.3442, 0.227, 0.3961], ["O", 0.1521, 0.6572, 0.485], ["N", 0.4555, 0.2425, 0.0973], ["Y", 0.8899, 0.0089, 0.8976], ["O", 0.6122, 0.56, 0.6554], ["O", 0.0458, 0.9327, 0.826], ["Y", 0.7594, 0.9171, 0.5513], ["O", 0.0131, 0.1734, 0.9297], ["Al", 0.2984, 0.6653, 0.434], ["O", 0.5554, 0.6147, 0.4279], ["Y", 0.4836, 0.7044, 0.6576], ["O", 0.5317, 0.0785, 0.7715], ["Al", 0.4076, 0.5775, 0.9228], ["N", 0.6147, 0.8506, 0.6678], ["N", 0.6262, 0.8894, 0.4162], ["Al", 0.8488, 0.4518, 0.9109], ["Al", 0.2007, 0.603, 0.6258], ["O", 0.8216, 0.9231, 0.7478], ["O", 0.1072, 0.3918, 0.9556], ["O", 0.4775, 0.6711, 0.8328], ["Y", 0.422, 0.1512, 0.9141], ["O", 0.9237, 0.0466, 0.5009], ["N", 0.2949, 0.6234, 0.2782], ["N", 0.167, 0.957, 0.6055], ["O", 0.9262, 0.5802, 0.4141], ["Al", 0.9668, 0.0983, 0.3526]]}, "structure_after_r2scan": {"lattice_angstrom": [[11.462, 0.257, 0.07], [0.257, 11.599, -0.195], [0.07, -0.195, 11.806]], "sites_fractional": [["O", 0.0963, 0.9818, 0.3561], ["O", 0.3425, 0.5901, 0.5621], ["O", 0.2385, 0.0692, 0.8755], ["O", 0.6581, 0.3693, 0.0778], ["Al", 0.5931, 0.3881, 0.8311], ["O", 0.6275, 0.8669, 0.9343], ["Al", 0.2854, 0.4707, 0.2431], ["O", 0.6159, 0.2457, 0.8875], ["Al", 0.1849, 0.4904, 0.0443], ["N", 0.5323, 0.7392, 0.255], ["O", 0.7175, 0.4694, 0.8362], ["O", 0.718, 0.53, 0.2495], ["Al", 0.0377, 0.9437, 0.5051], ["N", 0.7921, 0.6978, 0.8148], ["Al", 0.7168, 0.8768, 0.0578], ["O", 0.0182, 0.6811, 0.8894], ["Al", 0.6458, 0.1763, 0.7329], ["Al", 0.1631, 0.6839, 0.9336], ["Al", 0.4871, 0.9642, 0.6796], ["Al", 0.6445, 0.8588, 0.2612], ["Y", 0.8576, 0.2164, 0.5687], ["Y", 0.0953, 0.3259, 0.3838], ["Al", 0.9301, 0.2583, 0.8198], ["Al", 0.72, 0.25, 0.995], ["O", 0.0928, 0.9733, 0.0604], ["Al", 0.4173, 0.6608, 0.1855], ["Y", 0.2049, 0.0566, 0.1844], ["O", 0.6906, 0.1144, 0.5869], ["Al", 0.134, 0.6327, 0.2256], ["O", 0.235, 0.8149, 0.9378], ["O", 0.0707, 0.1828, 0.2514], ["Al", 0.7887, 0.304, 0.3338], ["O", 0.4083, 0.6765, 0.0431], ["N", 0.2098, 0.2062, 0.0721], ["Y", 0.018, 0.298, 0.1047], ["O", 0.94, 0.41, 0.8008], ["Al", 0.7013, 0.8324, 0.7996], ["Al", 0.2131, 0.8796, 0.7062], ["N", 0.3845, 0.0901, 0.2931], ["N", 0.2185, 0.2068, 0.4742], ["O", 0.3071, 0.3307, 0.2907], ["O", 0.8049, 0.182, 0.7731], ["Al", 0.5867, 0.5887, 0.2931], ["Al", 0.7381, 0.5785, 0.7326], ["N", 0.9515, 0.8175, 0.5382], ["O", 0.0094, 0.2318, 0.6853], ["O", 0.8577, 0.3544, 0.2074], ["N", 0.7754, 0.7991, 0.1878], ["O", 0.9172, 0.2344, 0.3897], ["O", 0.4913, 0.4452, 0.9367], ["N", 0.1429, 0.4774, 0.6877], ["Al", 0.5028, 0.392, 0.0841], ["Y", 0.5741, 0.1002, 0.4318], ["O", 0.5848, 0.3205, 0.695], ["O", 0.7791, 0.1229, 0.0468], ["O", 0.4401, 0.0351, 0.5533], ["N", 0.8496, 0.5594, 0.0394], ["Y", 0.2968, 0.9831, 0.4516], ["N", 0.8679, 0.8601, 0.9938], ["Y", 0.1874, 0.1682, 0.6523], ["Al", 0.7696, 0.4521, 0.1279], ["Al", 0.5227, 0.7743, 0.4104], ["Y", 0.4301, 0.8334, 0.9258], ["N", 0.252, 0.5465, 0.9059], ["Y", 0.5631, 0.4254, 0.5356], ["Y", 0.8662, 0.6396, 0.2311], ["Al", 0.8501, 0.4887, 0.4977], ["O", 0.1683, 0.7337, 0.6979], ["O", 0.3729, 0.7939, 0.4576], ["N", 0.0268, 0.7353, 0.2833], ["O", 0.8805, 0.036, 0.2431], ["N", 0.6258, 0.9874, 0.1665], ["N", 0.1234, 0.4655, 0.209], ["O", 0.4792, 0.2731, 0.4527], ["Y", 0.9671, 0.7732, 0.7295], ["O", 0.9769, 0.3949, 0.5248], ["Al", 0.9949, 0.4459, 0.6665], ["Al", 0.0038, 0.7046, 0.4362], ["Al", 0.4823, 0.0752, 0.1583], ["Al", 0.1631, 0.9499, 0.928], ["O", 0.2503, 0.2798, 0.8155], ["N", 0.3693, 0.8821, 0.7419], ["O", 0.4901, 0.5093, 0.2015], ["Al", 0.745, 0.0877, 0.19], ["Al", 0.3249, 0.274, 0.1419], ["N", 0.7406, 0.3835, 0.465], ["Al", 0.189, 0.4286, 0.8248], ["O", 0.4039, 0.0041, 0.0447], ["O", 0.3271, 0.4253, 0.0982], ["Al", 0.1703, 0.2062, 0.9232], ["O", 0.6971, 0.1895, 0.2972], ["O", 0.1443, 0.6438, 0.0779], ["O", 0.8517, 0.3213, 0.967], ["Al", 0.8741, 0.7002, 0.9507], ["Y", 0.9629, 0.88, 0.1682], ["O", 0.863, 0.5431, 0.641], ["Al", 0.351, 0.2263, 0.3907], ["O", 0.145, 0.6426, 0.4813], ["N", 0.4716, 0.2307, 0.0946], ["Y", 0.9, 0.0136, 0.8942], ["O", 0.6105, 0.5635, 0.6577], ["O", 0.0706, 0.9238, 0.8112], ["Y", 0.7614, 0.916, 0.5599], ["O", 0.0194, 0.1753, 0.9129], ["Al", 0.2956, 0.6633, 0.4367], ["O", 0.551, 0.6167, 0.4378], ["Y", 0.4727, 0.7065, 0.6603], ["O", 0.5321, 0.0814, 0.7705], ["Al", 0.4039, 0.5756, 0.9267], ["N", 0.6098, 0.8488, 0.6712], ["N", 0.6255, 0.8946, 0.4147], ["Al", 0.8488, 0.4637, 0.9134], ["Al", 0.1975, 0.6011, 0.6234], ["O", 0.8215, 0.9211, 0.7522], ["O", 0.1081, 0.3874, 0.9597], ["O", 0.4649, 0.6648, 0.8312], ["Y", 0.4214, 0.1421, 0.9192], ["O", 0.9215, 0.0493, 0.4896], ["N", 0.2918, 0.6252, 0.2826], ["N", 0.1656, 0.9762, 0.5921], ["O", 0.8967, 0.5978, 0.4141], ["Al", 0.9761, 0.0951, 0.3439]]}, "run_times": ["r²SCAN and HSE06 on the channel's crystal in our DFT code (8 atoms): 8 s on 16 vCPUs (Intel Xeon).", "melt, quench and vibrations of the glass with PET-MAD, 6 runs (122 atoms): 3,334 to 5,099 s each on 4 vCPUs (AMD EPYC).", "r²SCAN relaxation of the glass in our DFT code, 6 runs (122 atoms): 118 to 398 s each on 16 vCPUs (AMD EPYC, Intel Xeon).", "levels of the glass in our DFT code, once with HSE06 and twice with dielectric-dependent PBE0, 6 runs (122 atoms): 185 to 794 s each on 16 vCPUs (AMD EPYC, Intel Xeon).", "melt and quench of the insulator on the channel with PET-MAD, 10 runs (294 atoms): 912 to 1,778 s each on 16 vCPUs (AMD EPYC, Intel Xeon).", "r²SCAN relaxation of the stack in our DFT code, 10 runs (390 atoms): 151 to 631 s each on 16 vCPUs (AMD EPYC, Intel Xeon)."]}